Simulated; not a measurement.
{"formula": "BeCdGe2P4", "space_group": "I-4", "property": "Seebeck coefficient against doping and temperature", "of": {"carriers": "holes"}, "method": {"name": "Boltzmann equation at a constant relaxation time, on HSE06's bands with spin–orbit coupling, as our own script fitted them to its levels and r²SCAN's", "program": "The DFT code and BoltzTraP2 26.3.1", "known_error": "In our only tests with gaps over 1 eV in r²SCAN, on three oxides and TiCoSb, whose gaps reach 2.2 eV, it fell short of all 14 measured coefficients, typically by a third."}, "notes": ["BoltzTraP2 interpolated the bands from 436 k-points that symmetry leaves distinct, and misses further points near the edges by about 2 meV.", "Each mass is that of one parabolic band with as many holes and the same conductivity or Seebeck coefficient.", "The values without an axis are for grains of all orientations side by side.", "While one sign of carrier conducts, the coefficient depends on how the relaxation time changes with energy, and not on its length. The second set of values has scattering in proportion to the density of states, which in doped crystals missed measurements by more, nearly always falling short, and sometimes had the wrong sign.", "Doping only moves the Fermi level in the static crystal's bands, which is crude at 10²¹ per cm³. Phonon drag and polarons are left out, and whether the crystal can be so doped or so heated isn't calculated.", "The remaining notes are on the crystal's structure and ground state.", "The gap in r²SCAN is typically 20 to 30% too narrow, by our tests."], "caution": "Some of these results are doubtful; see the notes after them.", "values": {"net_doping_per_cm3": [1e+18, 1e+19, 1e+20, 1e+21], "seebeck_coefficient_microvolt_per_K": {"300 K": [446, 262, 121, 51], "600 K": [587, 391, 215, 94], "900 K": [667, 470, 282, 130]}, "seebeck_coefficient_with_scattering_by_density_of_states_microvolt_per_K": {"300 K": [328, 152, 55, 22], "600 K": [467, 274, 117, 40], "900 K": [550, 354, 175, 59]}, "seebeck_coefficient_by_axis_microvolt_per_K": {"a": {"300 K": [447, 263, 120, 50], "600 K": [584, 389, 212, 94], "900 K": [665, 468, 279, 130]}, "c": {"300 K": [446, 262, 124, 52], "600 K": [592, 396, 221, 95], "900 K": [673, 476, 287, 131]}}, "conductivity_over_relaxation_time_1e18_per_ohm_m_s": {"300 K": [0.07, 0.68, 6.1, 50], "600 K": [0.06, 0.6, 5.7, 49], "900 K": [0.054, 0.54, 5.3, 47]}, "conductivity_over_relaxation_time_by_axis_1e18_per_ohm_m_s": {"a": {"300 K": [0.073, 0.71, 6.4, 50], "600 K": [0.062, 0.62, 5.9, 49], "900 K": [0.056, 0.56, 5.4, 47]}, "c": {"300 K": [0.064, 0.62, 5.5, 50], "600 K": [0.056, 0.55, 5.3, 49], "900 K": [0.052, 0.52, 5.1, 47]}}, "undoped_seebeck_coefficient_microvolt_per_K": {"900 K": -47}, "undoped_seebeck_coefficient_with_scattering_by_density_of_states_microvolt_per_K": {"900 K": -161}, "undoped_seebeck_coefficient_by_axis_microvolt_per_K": {"a": {"900 K": -92}, "c": {"900 K": 64}}, "undoped_conductivity_over_relaxation_time_1e18_per_ohm_m_s": {"900 K": 0.00022}, "undoped_conductivity_over_relaxation_time_by_axis_1e18_per_ohm_m_s": {"a": {"900 K": 0.00023}, "c": {"900 K": 0.00019}}, "undoped_carriers_of_each_sign_per_cm3": {"900 K": 2000000000000000.0}, "fermi_level_below_the_valence_band_top_eV": {"300 K": [-0.06, 0.01, 0.1, 0.31], "600 K": [-0.19, -0.07, 0.07, 0.29], "900 K": [-0.36, -0.18, 0.01, 0.27]}, "conductivity_mass_in_electron_masses": {"300 K": [0.4, 0.42, 0.46, 0.56], "600 K": [0.47, 0.47, 0.5, 0.57], "900 K": [0.52, 0.52, 0.53, 0.6]}, "seebeck_mass_in_electron_masses": {"300 K": [0.69, 0.75, 0.98, 1.7], "600 K": [1.0, 1.0, 1.2, 1.7], "900 K": [1.3, 1.3, 1.4, 1.7]}, "highest_power_factor_over_relaxation_time_1e10_W_per_m_K2_s": {"300 K": 13, "600 K": 44, "900 K": 80}, "doping_at_that_power_factor_per_cm3": {"300 K": 1e+21, "600 K": 1e+21, "900 K": 1e+21}, "seebeck_coefficient_at_that_power_factor_microvolt_per_K": {"300 K": 52, "600 K": 94, "900 K": 130}, "with_a_coefficient_of_at_least_100_microvolt_per_K": {"highest_power_factor_over_relaxation_time_1e10_W_per_m_K2_s": {"300 K": 9.4, "600 K": 43}, "doping_at_that_power_factor_per_cm3": {"300 K": 2e+20, "600 K": 9e+20}, "seebeck_coefficient_at_that_power_factor_microvolt_per_K": {"300 K": 101, "600 K": 101}}, "gap_of_these_bands_eV": 1.69}, "structure": {"cell": {"a": 5.444, "c": 10.735}, "sites": [["Be", "2a", 0, 0, 0], ["Cd", "2c", 0, 0.5, 0.25], ["Ge", "2b", 0, 0, 0.5], ["Ge", "2d", 0, 0.5, 0.75], ["P", "8g", 0.2247, 0.2538, 0.8854]], "relaxed_in": "r²SCAN", "starting_structure": "a calculated one from the Open Quantum Materials Database"}, "ground_state": {"method": "r²SCAN", "program": "dft", "energy_above_hull_meV_per_atom": 44, "magnetic_order": "none"}, "notes_on_the_results": {"notes": ["The bands are r²SCAN's, corrected by a fit to HSE06's own levels at 55 k-points. Near the edges the fit misses a point that is left out of it by about 5 meV, on average.", "The bands have a gap of 1.69 eV, against a gap of 1.22 eV in r²SCAN with spin–orbit coupling.", "Within 0.3 eV of their top, the valence bands have maxima at Γ (one valley), at Γ (one valley, 0.06 eV lower) and at Γ (one valley, 0.27 eV lower).", "The undoped values hang on the gap, and the coefficient above all on the assumption that electrons and holes have the same relaxation time. At 900 K they hold only for a perfect crystal, since a real one's defects can outnumber so few carriers. At 900 K the coefficient can be tens of μV/K off, since the sums count no state over 18 kT from the Fermi level. At 300 and 600 K the gap is too wide for the sums to give them.", "The highest power factor is sought among the dopings of 10¹⁷ to 10²¹ per cm³ that give the coefficient the carriers' own sign, and leave the Fermi level within 0.5 eV of the gap. At 600 and 900 K it is still rising at one of those limits. At 300 and 600 K its coefficient is under 100 μV/K in size, so the carriers' own conduction of heat would leave a poor thermoelectric."]}, "run_times": {"this_property": ["r²SCAN+SOC single point with band energies, 5 runs (8 atoms, 75 k-points): from 8 s (bands at 20 k-points) to 28 s (bands at 178 k-points) on 16 vCPUs (AMD EPYC), summing to 87 s.", "r²SCAN+SOC single point with band energies, 3 runs (8 atoms, 75 k-points): from 19 s (bands at 8 k-points) to 21 s (bands at 10 k-points) on 4 vCPUs (AMD EPYC), summing to 60 s.", "Gaussian-process model of a hybrid's correction to the bands, 3 runs: 2 s each on 4 vCPUs (Intel Xeon), summing to 6 s.", "HSE06+SOC single point with band energies, 2 runs (8 atoms, 32 k-points, light settings): 65 s (bands at 20 k-points) and 82 s (bands at 27 k-points) on 16 vCPUs (AMD EPYC).", "BoltzTraP2, band interpolation and Boltzmann transport (8 atoms, 14 bands, 436 irreducible k-points): 19 s on 4 vCPUs (Intel Xeon).", "BoltzTraP2, band interpolation and search for valleys (8 atoms, 14 bands, 436 irreducible k-points): 19 s on 4 vCPUs (Intel Xeon).", "Together these used 69 vCPU-minutes."]}}